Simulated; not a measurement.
{"material": "amorphous SiO₂/largely crystalline HfO₂ with an oxide layer of 75% P and 25% Sr", "family": "dipole layers between amorphous silica and largely crystalline hafnia", "design": {"dopant": "Sr", "codopant": "P", "share": 75}, "added_cations_1e14_per_cm2": {"P": 5.44, "Sr": 1.81}, "method": "Learned potentials made this structure. NEP89 quenched the two films, and PET-MAD relaxed them, and then, with every mass set to 25 u, melted the middle of the stack at 5000 K, held it at 3200 K for 4.5 ps, cooled it to 1400 K in 9 ps and then to 100 K, and relaxed it. r²SCAN at 500 eV (PAW, Γ point, dipole correction) then relaxed it for up to 12 steps, towards 0.12 eV/Å. Atoms tagged 0 stayed where the potentials put them, and those tagged 2 moved as one body. The undoped stacks' and crystalline oxides' values were calculated beforehand in the DFT code, with the same PAW files. A threshold shift is the vacuum step of a blank, which is the same stack with a layer of HfO₂, less this stack's. In trials with P alone, no chain of bonds joined the silica to the hafnia in 3 of 16 cells. The shift of such a cell is that of two separate faces with the oxide between them, and not of a bonded gate stack.", "check_against_measurements": "This method missed its check: for six elements, differences between mean shifts were 0.32 V off, where 0.25 was allowed and predicting no change gives 0.44. That supports a large change's direction, and not its size. The other quantities are unchecked. No measured shift was compared for P. Measured with Sr alone, in other stacks: the most negative of five caps of unknown dose (Kirsch et al., Applied Physics Letters, 2008), whose shifts were 0.25 to 0.6 V in size (Sivasubramani et al., VLSI Symposium 2007).", "limits": "There is no silicon channel, gate metal or fixed charge, and the layer was put at the interface by hand. The potentials have no explicit long-range electrostatics. PET-MAD's energies favour large dipoles more than r²SCAN's do, so it probably exaggerates differences between layers. The slab's free faces can set its gap. The melt's height is fixed by an assumed volume for each oxide, which the added thickness mostly repeats.", "note": "This is one small glass. Its step scatters from glass to glass by 0.6 to 1.2 V, depending on the layer, so only the mean of many is a prediction. A state's shares are as the DFT code divides it among the atoms, and another division would give other shares.", "zero_of_the_shifts": "The blank only adds HfO₂ to HfO₂, which should shift nothing, yet its vacuum step lies 0.26 ± 0.05 V from that of the stack with no layer, for an unknown cause. So the zero of these shifts is unsure by about that much, and those from the blank were mostly more negative than the measured ones.", "threshold_shift_of_all_cells_V": {"mean": -0.526, "standard_error": 0.096, "cells": 126, "mean_from_the_stack_with_no_layer": -0.262}, "r2SCAN": {"vacuum_step_hafnia_less_silica_eV": -1.473, "slab_gap_eV": 3.547, "highest_filled_state_shares": {"O": 0.94, "Si": 0.05, "Hf": 0.0, "Sr": 0.01, "P": 0.01}, "lowest_empty_state_shares": {"O": 0.37, "Si": 0.0, "Hf": 0.62, "Sr": 0.0, "P": 0.0}, "threshold_shift_V": -0.149, "largest_force_left_eV_per_angstrom": 0.591, "dopants": {"P": {"effective_coordination_number": 3.89, "oxygen_bond_angstrom": 1.534, "share_of_its_oxygens_on_Si": 0.18, "share_of_its_oxygens_on_Hf": 0.55}, "Sr": {"effective_coordination_number": 5.46, "oxygen_bond_angstrom": 2.485, "share_of_its_oxygens_on_Si": 0.25, "share_of_its_oxygens_on_Hf": 0.58}}, "Si_O_Si_bridges": 44, "oxygens_on_one_Si": 8, "O_O_bonds": 0}, "structure_from_the_learned_potentials": {"cell_angstrom": [10.5, 10.5, 30.0], "elements": "O Si O Si O O O Si Si Si Si O O O O O O O Si O O O O O O O O Si Si O O O Si Si Si Si O O O O O Si O Si Si O O Si O O O Si Si Si O O Si O O O O O O O O O O Si Si O O Si O O O O Hf O Hf O Hf O O O O O O O Hf O O O O Hf O Hf Hf Hf Hf Hf O O O O O O O O Hf Hf O O O O O O O O Hf Hf O O Hf O Hf O O Hf O Hf O Hf O O Hf O Hf O Hf Hf O Hf O O O Sr O P P P O O O O O P O O O O O P O O P O Sr O O", "tags": "1110001101110111100011001101110100101100111100011110000000010000010000011221121111111212211212212211222212111121112221121222222221121121221211221111111111111111111111111", "positions_angstrom": [[9.829, 7.087, 13.189], [3.536, 2.37, 12.034], [6.509, 2.619, 9.86], [8.991, 2.382, 6.41], [5.299, 9.043, 7.309], [9.316, 6.219, 5.324], [5.136, 1.914, 12.012], [9.162, 2.011, 11.358], [4.609, 7.704, 7.892], [0.364, 4.526, 10.471], [6.365, 2.81, 11.477], [1.921, 9.95, 10.128], [9.418, 9.768, 7.671], [10.217, 3.064, 10.753], [6.926, 5.728, 9.813], [4.923, 6.311, 11.705], [4.348, 5.141, 9.537], [3.86, 3.095, 8.197], [1.38, 1.75, 6.769], [6.755, 5.609, 5.316], [2.731, 1.996, 13.302], [4.908, 7.637, 9.485], [10.026, 8.776, 5.323], [5.055, 3.831, 6.057], [7.744, 7.635, 15.046], [8.645, 1.11, 10.088], [8.08, 2.36, 7.764], [5.395, 6.214, 10.114], [0.836, 6.552, 12.744], [1.521, 7.542, 11.609], [10.437, 7.407, 7.521], [7.837, 2.601, 12.064], [5.292, 5.45, 5.99], [2.692, 6.386, 6.341], [2.595, 0.778, 9.474], [8.342, 5.941, 8.949], [9.19, 9.466, 14.055], [9.676, 5.407, 9.719], [0.071, 2.704, 6.682], [8.96, 0.892, 5.705], [1.772, 4.363, 9.658], [10.287, 10.49, 13.446], [0.642, 5.169, 11.932], [0.994, 8.964, 11.002], [9.948, 10.167, 6.173], [8.339, 5.241, 7.509], [8.464, 3.611, 5.491], [7.476, 1.577, 9.042], [9.756, 1.232, 12.618], [0.695, 9.728, 12.39], [8.132, 3.762, 16.356], [4.161, 2.634, 6.675], [5.199, 0.071, 7.824], [8.218, 5.172, 5.89], [0.951, 0.298, 6.17], [2.693, 2.35, 6.003], [10.4, 7.28, 5.89], [2.547, 5.174, 7.434], [3.906, 0.121, 8.802], [10.271, 8.637, 9.971], [8.208, 7.57, 8.79], [5.4, 6.366, 7.357], [3.919, 6.022, 5.306], [6.625, 0.3, 8.531], [1.715, 1.569, 8.332], [2.917, 1.853, 10.623], [4.995, 1.237, 6.698], [9.597, 8.398, 8.521], [3.162, 4.442, 8.762], [3.12, 7.67, 7.235], [1.366, 6.71, 5.489], [9.266, 7.896, 14.492], [3.703, 3.212, 17.687], [1.864, 9.72, 24.689], [1.866, 6.222, 24.694], [3.142, 6.881, 19.664], [6.3, 4.556, 20.49], [1.863, 2.719, 24.69], [4.115, 8.239, 20.633], [0.511, 6.063, 20.961], [1.496, 0.882, 20.593], [1.672, 6.368, 14.139], [0.673, 9.631, 21.004], [10.233, 7.464, 15.743], [3.235, 10.093, 20.426], [4.27, 4.472, 22.68], [0.168, 2.537, 21.029], [9.519, 4.477, 22.679], [3.015, 7.97, 24.265], [5.737, 9.582, 21.058], [8.023, 5.991, 20.674], [9.523, 7.969, 22.68], [4.782, 9.197, 14.539], [3.012, 0.97, 24.262], [6.79, 0.972, 22.876], [1.755, 7.317, 15.897], [0.429, 9.72, 23.16], [5.68, 6.221, 23.164], [1.318, 6.094, 19.052], [7.321, 7.964, 20.36], [9.516, 0.976, 22.677], [1.544, 4.472, 22.875], [9.556, 9.724, 24.628], [9.554, 2.724, 24.63], [5.608, 6.448, 21.11], [9.557, 6.221, 24.636], [8.518, 9.788, 20.456], [10.494, 0.736, 19.301], [10.069, 9.202, 19.028], [4.638, 6.201, 18.234], [6.794, 4.473, 22.874], [8.762, 2.294, 18.371], [10.018, 5.21, 18.673], [6.596, 9.848, 17.15], [4.266, 0.971, 22.68], [7.117, 6.221, 24.693], [4.307, 9.722, 24.638], [8.954, 1.42, 16.028], [4.896, 0.906, 20.402], [8.261, 0.972, 24.262], [8.475, 7.953, 18.758], [4.307, 6.219, 24.633], [8.266, 7.971, 24.264], [1.549, 7.971, 22.874], [3.012, 4.469, 24.264], [7.113, 2.723, 24.691], [6.797, 7.97, 22.876], [5.676, 2.723, 23.164], [7.115, 9.72, 24.69], [8.835, 1.373, 20.339], [4.238, 4.482, 19.712], [5.677, 9.72, 23.165], [6.357, 5.158, 18.628], [5.521, 7.902, 19.134], [0.427, 2.722, 23.161], [10.204, 10.048, 17.064], [8.264, 4.472, 24.263], [1.541, 0.971, 22.873], [9.55, 4.684, 20.526], [0.429, 6.222, 23.164], [5.603, 2.65, 21.051], [6.048, 8.362, 15.833], [4.272, 7.977, 22.683], [4.303, 2.721, 24.632], [3.648, 4.072, 11.93], [8.247, 6.0, 17.16], [8.03, 3.276, 20.608], [6.223, 0.613, 17.918], [3.511, 9.545, 15.421], [10.451, 0.842, 16.292], [6.098, 4.302, 12.08], [0.452, 0.588, 14.829], [5.68, 6.659, 16.605], [6.696, 1.821, 17.017], [0.835, 1.884, 16.863], [4.761, 4.985, 12.556], [3.501, 0.474, 15.799], [2.631, 6.033, 17.239], [0.862, 7.887, 18.28], [3.155, 2.142, 19.959], [2.203, 8.993, 14.807], [8.206, 2.438, 16.989], [1.85, 4.079, 19.206], [4.604, 5.198, 14.001], [3.235, 3.473, 19.082], [4.765, 0.675, 18.311], [2.76, 2.726, 15.497], [6.869, 0.828, 19.317], [3.707, 8.505, 16.596]]}, "structure_after_r2SCAN": {"cell_angstrom": [10.5, 10.5, 30.0], "elements": "O Si O Si O O O Si Si Si Si O O O O O O O Si O O O O O O O O Si Si O O O Si Si Si Si O O O O O Si O Si Si O O Si O O O Si Si Si O O Si O O O O O O O O O O Si Si O O Si O O O O Hf O Hf O Hf O O O O O O O Hf O O O O Hf O Hf Hf Hf Hf Hf O O O O O O O O Hf Hf O O O O O O O O Hf Hf O O Hf O Hf O O Hf O Hf O Hf O O Hf O Hf O Hf Hf O Hf O O O Sr O P P P O O O O O P O O O O O P O O P O Sr O O", "tags": "1110001101110111100011001101110100101100111100011110000000010000010000011221121111111212211212212211222212111121112221121222222221121121221211221111111111111111111111111", "positions_angstrom": [[10.005, 7.137, 12.925], [3.623, 2.291, 11.979], [6.654, 2.576, 9.927], [8.991, 2.382, 6.41], [5.299, 9.043, 7.309], [9.316, 6.219, 5.324], [5.2, 1.749, 11.968], [9.262, 1.874, 11.237], [4.609, 7.704, 7.892], [0.344, 4.506, 10.402], [6.497, 2.608, 11.548], [1.882, 9.882, 9.929], [9.418, 9.768, 7.671], [10.043, 3.116, 10.593], [6.943, 5.681, 9.797], [5.108, 6.155, 11.732], [4.329, 5.177, 9.52], [3.86, 3.095, 8.197], [1.38, 1.75, 6.769], [6.755, 5.609, 5.316], [2.829, 2.088, 13.284], [4.931, 7.622, 9.494], [10.026, 8.776, 5.323], [5.055, 3.831, 6.057], [8.043, 7.739, 14.832], [8.742, 0.987, 9.969], [8.08, 2.36, 7.764], [5.427, 6.188, 10.097], [0.971, 6.501, 12.505], [1.629, 7.336, 11.229], [10.437, 7.407, 7.521], [7.936, 2.164, 12.133], [5.292, 5.45, 5.99], [2.692, 6.386, 6.341], [2.581, 0.746, 9.436], [8.342, 5.941, 8.949], [9.441, 9.573, 13.776], [9.716, 5.487, 9.7], [0.071, 2.704, 6.682], [8.96, 0.892, 5.705], [1.764, 4.302, 9.627], [10.668, 10.452, 13.196], [0.683, 5.034, 11.899], [1.1, 8.823, 10.839], [9.948, 10.167, 6.173], [8.339, 5.241, 7.509], [8.464, 3.611, 5.491], [7.531, 1.53, 9.024], [10.242, 1.138, 12.236], [1.067, 9.47, 12.322], [8.866, 3.951, 15.874], [4.161, 2.634, 6.675], [5.199, 0.071, 7.824], [8.218, 5.172, 5.89], [0.951, 0.298, 6.17], [2.693, 2.35, 6.003], [10.4, 7.28, 5.89], [2.547, 5.174, 7.434], [3.906, 0.121, 8.802], [10.23, 8.627, 9.987], [8.208, 7.57, 8.79], [5.4, 6.366, 7.357], [3.919, 6.022, 5.306], [6.625, 0.3, 8.531], [1.715, 1.569, 8.332], [2.895, 1.753, 10.638], [4.995, 1.237, 6.698], [9.597, 8.398, 8.521], [3.162, 4.442, 8.762], [3.12, 7.67, 7.235], [1.366, 6.71, 5.489], [9.507, 8.004, 14.212], [4.401, 3.792, 17.453], [2.497, 9.854, 24.275], [2.498, 6.356, 24.279], [3.771, 7.015, 19.159], [6.932, 4.684, 20.11], [2.496, 2.854, 24.275], [4.816, 8.321, 20.148], [1.107, 6.23, 20.558], [2.153, 0.991, 20.179], [1.89, 6.482, 13.84], [1.316, 9.75, 20.592], [10.516, 7.609, 15.438], [3.898, 10.218, 19.983], [4.902, 4.607, 22.266], [0.821, 2.669, 20.626], [10.152, 4.612, 22.264], [3.648, 8.105, 23.851], [6.387, 9.708, 20.621], [8.634, 6.089, 20.252], [10.156, 8.104, 22.266], [5.312, 9.416, 14.446], [3.645, 1.105, 23.848], [7.423, 1.107, 22.462], [1.993, 7.408, 15.61], [1.062, 9.854, 22.746], [6.313, 6.356, 22.75], [1.878, 6.264, 18.655], [7.941, 8.08, 19.95], [10.149, 1.111, 22.263], [2.177, 4.607, 22.461], [10.188, 9.858, 24.214], [10.186, 2.859, 24.215], [6.24, 6.623, 20.696], [10.19, 6.356, 24.221], [9.142, 9.947, 20.022], [11.154, 0.873, 18.912], [10.669, 9.335, 18.655], [5.127, 6.098, 17.76], [7.427, 4.608, 22.46], [9.455, 2.498, 17.948], [10.627, 5.347, 18.259], [7.373, 10.137, 16.855], [4.898, 1.106, 22.265], [7.749, 6.356, 24.278], [4.939, 9.857, 24.223], [9.527, 1.565, 15.617], [5.539, 1.041, 20.005], [8.894, 1.107, 23.847], [9.13, 8.03, 18.397], [4.939, 6.354, 24.219], [8.898, 8.105, 23.849], [2.182, 8.106, 22.459], [3.645, 4.604, 23.849], [7.746, 2.858, 24.276], [7.429, 8.105, 22.461], [6.309, 2.857, 22.749], [7.748, 9.855, 24.276], [9.49, 1.526, 19.929], [4.813, 4.652, 19.636], [6.31, 9.855, 22.75], [6.892, 5.152, 18.223], [6.238, 7.963, 18.669], [1.06, 2.857, 22.746], [10.655, 10.192, 16.764], [8.896, 4.607, 23.849], [2.174, 1.106, 22.459], [10.171, 4.807, 20.114], [1.062, 6.357, 22.75], [6.232, 2.779, 20.66], [6.487, 8.564, 15.803], [4.904, 8.112, 22.268], [4.936, 2.856, 24.218], [3.872, 3.958, 11.746], [8.741, 6.117, 16.81], [8.672, 3.4, 20.228], [6.935, 0.896, 17.564], [4.116, 9.815, 15.415], [10.979, 0.93, 15.935], [6.309, 4.099, 12.202], [0.927, 0.494, 14.523], [6.037, 6.709, 16.186], [7.344, 2.126, 16.666], [1.394, 1.957, 16.472], [4.937, 4.803, 12.519], [3.934, 0.769, 15.556], [3.034, 6.134, 16.782], [1.432, 8.017, 17.785], [3.799, 2.294, 19.509], [2.851, 9.044, 14.944], [8.88, 2.656, 16.572], [2.459, 4.262, 18.934], [4.637, 4.909, 13.964], [3.868, 3.73, 18.871], [5.462, 0.978, 17.904], [3.267, 3.075, 15.307], [7.531, 1.097, 18.983], [4.596, 9.073, 16.7]]}, "run_times": ["melt and quench of 2 cells with the learned potential PET-MAD, 64 runs (169 atoms): 3,320 to 8,867 s each on 4 vCPUs (AMD EPYC).", "r²SCAN relaxation, 127 runs (169 atoms): 142 to 1,340 s each on 16 vCPUs (AMD EPYC, Intel Xeon).", "HSE06 single point, 4 runs (169 atoms): 420 to 1,516 s each on 16 vCPUs (AMD EPYC, Intel Xeon)."]}